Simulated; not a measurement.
{"formula": "SnNb2O6", "space_group": "C2/c", "property": "surface energy and band edges", "of": {"face": "(0 0 1)", "termination": "O, with O at 0.11 Å and O at 0.43 Å beneath it as cut"}, "method": {"name": "r²SCAN on a slab, with HSE06 for the band edges that are marked so", "program": "dft", "known_error": "In our tests on ten faces, ionisation energies were on average 0.4 eV off in HSE06 and 0.8 in r²SCAN, and up to 1.1 and 1.7 too low (MgO), and seven faces' affinities 0.3 and 0.4 eV off on average, and up to 0.9 and 1.2; the surface energy is untested."}, "notes": ["The cut breaks 9.5 Nb–O (2.06 to 2.20 Å) and 4.8 Sn–O (2.37 Å) bonds per nm², for the two new faces together.", "The slab is bare and stoichiometric. A learned potential (PET-OMat) chose its cut and starting positions, from which r²SCAN relaxed it, with its middle held. A reconstruction may have been missed.", "The values leave out spin–orbit coupling.", "The remaining notes are on the crystal's structure and ground state.", "The gap in r²SCAN is typically 20 to 30% too narrow, by our tests."], "structure": {"cell": {"a": 17.168, "b": 4.892, "c": 5.586, "beta": 91.39}, "sites": [["Sn", "4e", 0, 0.2273, 0.25], ["Nb", "8f", 0.1699, 0.2407, 0.6749], ["O", "8f", 0.0729, 0.0804, 0.5929], ["O", "8f", 0.1435, 0.4602, 0.9269], ["O", "8f", 0.2191, 0.0609, 0.3508]], "relaxed_in": "r²SCAN", "starting_structure": "a measured one from the Crystallography Open Database", "slab": {"atoms": 54, "thickness_A": 16.8, "surface_cell": {"a": 4.89, "b": 8.93, "gamma": 74.1}}}, "values": {"surface_energy_J_per_m2": 0.79, "ionisation_energy_eV": 6.54, "electron_affinity_eV": 4.61, "ionisation_energy_hse06_eV": 6.84, "electron_affinity_hse06_eV": 4.34, "gap_at_face_eV": 1.93, "tensile_surface_stress_averaged_over_directions_N_per_m": 0.0, "outer_atoms_move_out_from_slab_middle_A": {"O": 0.06}}, "ground_state": {"method": "r²SCAN", "program": "dft", "energy_above_hull_meV_per_atom": 0, "magnetic_order": "none"}, "run_times": {"this_property": ["The learned potential PET-OMat, first guess at the structure, which DFT may not use (18 atoms): 13 s on 4 vCPUs (AMD EPYC).", "The learned potential PET-OMat, screening and relaxations of candidate slabs, 3 runs (at most 128 atoms): from 2.2 min (1 face) to 7.3 min (15 faces) on 16 vCPUs (Intel Xeon), summing to 13 min.", "r²SCAN relaxation in a fixed cell, 6 runs (cell with vacuum): from 59 s (36 atoms, 12 k-points, 5 steps) to 10 min (90 atoms, 6 k-points, 7 steps) on 16 vCPUs, summing to 21 min.", "r²SCAN single point, 8 runs (cell with vacuum): from 11 s (36 atoms, 9 k-points) to 81 s (90 atoms, 12 k-points) on 16 vCPUs, summing to 5.1 min.", "r²SCAN single point, 4 runs: from 9 s (18 atoms, 60 k-points) to 16 s (36 atoms, 6 k-points, cell with vacuum) on 4 vCPUs (AMD EPYC), summing to 46 s.", "r²SCAN single point with band energies, 3 runs (cell with vacuum): from 74 s (54 atoms, 15 k-points, bands at 29 k-points) to 6.6 min (90 atoms, 12 k-points, bands at 29 k-points) on 16 vCPUs, summing to 10 min.", "r²SCAN single point with band energies (18 atoms, 36 k-points, bands at 1 k-point): 5 s on 4 vCPUs (AMD EPYC).", "HSE06 single point with band energies (18 atoms, 36 k-points, bands at 3 k-points): 85 s on 16 vCPUs (AMD EPYC).", "HSE06 single point, 3 runs (cell with vacuum): from 4.7 min (36 atoms, 9 k-points) to 22 min (54 atoms, 6 k-points) on 16 vCPUs, summing to 38 min.", "Together these used 24 vCPU-hours.", "These runs were for 3 cuts of its faces together."]}}